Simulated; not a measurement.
{"formula": "Ba7Ag4Au", "space_group": "Cm", "property": "orbital make-up of the electronic states", "method": {"name": "r²SCAN, with Löwdin's projections of the states", "program": "our DFT code", "known_error": "In our tests on 61 crystals, our DFT code and VASP agreed within 0.05 eV on a centre and 1 point on a share nine times in ten, but another choice of orbitals often changes a share by 10 to 60% of itself, and typically moves a centre by 0.1 eV, or by 0.3 for an early metal's d and 0.7 for a metal's p."}, "notes": ["Our DFT code projects the states on free atoms' orbitals, made orthogonal by Löwdin's method, and our own script averages over energy, so counts and shares are approximate.", "A shell's centre is the mean energy of the middle 80% of its filled states, over all its element's atoms, and its marks are the means around their 10% and 90% points. Its count includes its share of the bonds, so a formally empty shell has one too.", "Energies are from the Fermi level, and states are counted down to −12 eV, or −17 for Ba 5p. A shell may have gaps between its marks, so its centre is a mean and needn't be a level. Weight in a distant band can pull a mark far out, and the centre too.", "Densities of states are of both spins, and are converged to about 5%, except beside narrow peaks and in dips. Those at the Fermi level are averaged over about 0.1 eV, so beside a steep edge they take in its tail.", "The rest of the states lies in shells that aren't named, such as most elements' outer s, or in no orbital, as between the atoms. Most metals' empty p shells aren't projected on, so their neighbours' counts and shares take in part of that weight.", "The empty d shell of Ba is projected on for the shares, and not for the counts.", "The d shell of Ba is wide enough to take in part of the neighbours' states, so its weight at the Fermi level can be too high.", "These states are calculated without spin–orbit coupling, which would split Au 5d and Ba 5p."], "structure": {"cell": {"a": 15.792, "b": 4.689, "c": 14.461, "beta": 104.66}, "sites": [["Ba", "2a", 0, 0, 0], ["Ba", "2a", 0.0711, 0, 0.5627], ["Ba", "2a", 0.2911, 0, 0.4203], ["Ba", "2a", 0.3817, 0, 0.7319], ["Ba", "2a", 0.5357, 0, 0.2755], ["Ba", "2a", 0.6906, 0, 0.8296], ["Ba", "2a", 0.7695, 0, 0.1389], ["Ag", "2a", 0.036, 0, 0.7814], ["Ag", "2a", 0.3347, 0, 0.9723], ["Ag", "2a", 0.7363, 0, 0.5915], ["Ag", "2a", 0.9167, 0, 0.3541], ["Au", "2a", 0.1512, 0, 0.2061]], "relaxed_in": "r²SCAN", "starting_structure": "a calculated one from the Alexandria database"}, "values": {"filled_shells": {"Ba 5p": {"electrons_per_atom": 6.0, "centre_eV": -14.58, "lower_mark_eV": -14.7, "upper_mark_eV": -14.5}, "Ag 4d": {"electrons_per_atom": 9.9, "centre_eV": -5.02, "lower_mark_eV": -5.2, "upper_mark_eV": -4.8}, "Au 5d": {"electrons_per_atom": 9.8, "centre_eV": -4.84, "lower_mark_eV": -4.9, "upper_mark_eV": -4.8}}, "states_at_the_fermi_level_per_eV_per_atom": 0.71, "mean_states_per_eV_per_atom_in_ranges_from_the_fermi_level": {"−1.5 to 0 eV": 0.5, "−0.3 to 0 eV": 0.7, "0 to 0.3 eV": 0.86, "0 to 1.5 eV": 1.39}, "shares_at_the_fermi_level_percent": {"Ba 5d": 64, "Ag 4d": 1, "the rest": 35}, "states_at_the_fermi_level_per_eV_per_atom_of_its_element": {"Ba 5d": 0.78, "Ag 4d": 0.017, "Au 5d": 0.021}}, "ground_state": {"method": "r²SCAN", "program": "our DFT code", "energy_above_hull_meV_per_atom": 59, "magnetic_order": "none"}, "notes_on_the_results": {"notes": ["Within 1.5 eV of the Fermi level the density of states, per eV and atom and averaged over about 0.1 eV, is highest (1.81) at +0.70 eV. Unaveraged, it is under 0.002, as in a gap or a very light band, from about −2.28 to −1.43 eV."]}, "run_times": {"this_property": ["Our DFT code, r²SCAN single point with density of states, 2 runs (12 atoms, 192 k-points, 1,125-point k-mesh for the density of states): 3.2 to 3.9 min each on 16 vCPUs (AMD EPYC).", "Of these, the runs added for the analysis of the shells (methods run: r²SCAN) used 62 vCPU-minutes.", "Of these, the runs added for the analysis of the Fermi level (methods run: r²SCAN) used 51 vCPU-minutes.", "A calculation may also rest on runs that weren't added for it."]}}